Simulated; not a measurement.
{"formula": "MnGa2O4", "space_group": "Fd-3m", "property": "electronic permittivity and Born charges", "method": {"name": "HSE06 perturbation theory, with the ions held, on the structure from r²SCAN+U (U = 1.7 eV on Mn), in its magnetic order", "program": "dft", "known_error": "In our tests of HSE06 on 15 magnetic insulators, beside four in which it gave no value or didn't finish, the electronic permittivity was typically 6% from the measured one, and no crystal's mean error was much over 10%, except in two compounds of Eu, whose values were 20 and 51% too high."}, "notes": ["The indices and the reflectance, at normal incidence, hold well below the gap and above the vibrations, and the polarisability is by Clausius and Mossotti's relation.", "Tensors have x along a and y in the plane of a and b, and a Born tensor is that of the atom at its site's listed position, with a row for each direction of the field.", "The structure's stability wasn't tested in HSE06.", "The remaining notes are on the crystal's structure and ground state.", "In our tests on oxides of divalent Mn or Ni, the gap in r²SCAN with a U was mostly too narrow, by up to 1.8 eV.", "r²SCAN+U can choose the wrong magnetic order, or give one to a crystal that really has none."], "structure": {"origin_choice": 2, "cell": {"a": 8.454}, "sites": [["Mn", "8a", 0.125, 0.125, 0.125], ["Ga", "16d", 0.5, 0.5, 0.5], ["O", "32e", 0.2642, 0.2642, 0.2642]], "relaxed_in": "r²SCAN+U (U = 1.7 eV on Mn)", "starting_structure": "a calculated one from the Open Quantum Materials Database"}, "values": {"electronic_permittivity": 3.71, "refractive_index": 1.93, "principal_refractive_indices": [1.925, 1.925, 1.925], "birefringence": 0.0, "reflectance_below_the_gap": 0.1, "electronic_polarisability_Å3_per_formula_unit": 8.55, "electronic_permittivity_tensor": [[3.71, 0, 0], [0, 3.71, 0], [0, 0, 3.71]], "born_charges_e": [{"site": "Mn", "mean": 2.24}, {"site": "Ga", "mean": 3.13, "tensor": [[3.13, 0.31, 0.31], [0.31, 3.13, 0.31], [0.31, 0.31, 3.13]]}, {"site": "O", "mean": -2.13, "tensor": [[-2.13, -0.13, -0.13], [-0.13, -2.13, -0.13], [-0.13, -0.13, -2.13]]}]}, "ground_state": {"method": "r²SCAN+U", "program": "dft", "energy_above_hull_meV_per_atom": 0, "magnetic_order": "antiferromagnetic"}, "run_times": {"this_property": ["HSE06 single point (14 atoms, 3×3×3 k-mesh, spin-polarised): 31 s on 16 vCPUs (AMD EPYC).", "HSE06 DFPT permittivity and Born charges with their ground state (14 atoms, 3×3×3 k-mesh, spin-polarised): 2.4 min on 16 vCPUs (AMD EPYC).", "Together these used 47 vCPU-minutes."]}}